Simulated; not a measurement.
{"step": "Si(CH3)2(CHCH2)* → Si(CH3)2* + CH2CH*", "face": "θ-CuAl₂(001)", "about": "Part of a network of reactions for the thermal atomic layer deposition of CuAl2 on itself. The slab was cut from the crystal at rev-vdW-DF2's lattice (a = 6.044, c = 4.870 Å), and is 7.1 Å thick, with its lowest 55% of atoms held and Al outermost. In rev-vdW-DF2 it had the lowest surface energy of 29 endings of 9 low-index faces that aren't polar, each in its smallest cell, at chemical potentials midway between those of the film's equilibria with its two neighbouring solids. In rev-vdW-DF2's tests of this slab with Cl, CO and an adatom, a finer k-mesh than the energies' moved an energy of adsorption by up to 0.07 eV (5.8%), a wider cell (where the site was the same) by 0.02 eV (1.8%), and more held layers by 0.10 eV (8.0%), where the percentages are of those energies' mean size. The film is taken to be this form of the crystal, though it may grow in another, or be amorphous.", "method": "Plane-wave PAW DFT in our DFT code. rev-vdW-DF2 made the structures and vibrations, from starts that learned potentials proposed, and r²SCAN+rVV10, optB88-vdW and RPBE are single points on those structures. optB88-vdW is close kin to rev-vdW-DF2, so their agreement shows little, and RPBE has no dispersion, so it binds large fragments too weakly. A star marks what is adsorbed. Each fragment is alone in its cell on a clean face, where a film that grows is crowded and rough. Energies are electronic, with no zero-point energy unless they say so. The slab is Al64Cu24, with its lowest 48 atoms held, in a cell of 1.46 nm² by 25 Å, with a dipole correction. Its k-mesh is 3×3 for structures and 3×3 for energies, which are extrapolated from a Gaussian smearing of 0.2 eV. Each energy had a search for lower electronic states. rev-vdW-DF2's also tested for a magnet, and the other methods have spin only where it found one. Wavenumbers are with the slab held still, so by the reduced mass the stretch of a bond to one of its atoms is too low, by up to about half where that atom is much the lighter. Reactants and products are each at their lowest found, and apart, from runs that aren't among those timed here. Atoms count as bonded within 1.22 times the sum of their covalent radii plus 0.1 Å, and hollows of different stacking aren't told apart.", "search": "The learned potential PET-MAD began 18 scans and 40 guesses with the bonds half made, and refined the lowest, which it also tried at 24 other places. Another learned potential climbed from 32 copies of the lowest tops. DFT tried 2 of the lowest paths, and a lower one may exist. Moves between sites and conformers are taken to be faster than the step. One calculator jumped between all these structures, which is the likely cause of any warning on its trajectory's energy.", "known_errors": ["Against 15 barriers of small molecules on Ru, Rh, Ir and NiAl, derived from measurements (three are those of functionals that match molecular beams, one of them RPBE), the mean absolute error was 0.41 eV (46% of the mean size) in rev-vdW-DF2, 0.50 (55%) in r²SCAN+rVV10, 0.35 (39%) in optB88-vdW and 0.16 (18%) in RPBE. On average rev-vdW-DF2 put the 7 from the gas 0.56 eV (77%) too low, the 5 splittings on the surface 0.29 eV (31%) too low and the 3 recombinations 0.28 eV (22%) too high. In rev-vdW-DF2, 29 differences between them of over 0.2 eV (0.87 on average) were 58% off, and 86% had the right sign. So rev-vdW-DF2 missed our pass mark (0.2 eV and 25%, with differences under 50% off and 85% right in sign). RPBE met it. Trends between faces are barely tested. No measured case had a halogen, a precursor or a large ligand, or was on Mo or a silicide.", "A random 162 steps were searched again on PET-MAD alone, about three times as hard and from another seed. In rev-vdW-DF2 its top was over 0.1 eV lower (about 14% of a typical barrier) in 24, and that much higher in 11. Only 10 of the lower ones were converged saddles that lead to the products, and those were at most 0.5 eV lower.", "As a test of the program alone, VASP made r²SCAN+rVV10 single points on the same structures for 1099 steps of smaller fragments without spin. Its barriers differed from our DFT code's by a mean 0.004 eV (0.6% of their mean size), and by at most 0.03."], "outcome": "The top is a saddle that was converged on DFT's forces, with a negative curvature along its mode. DFT relaxations from its two sides gave the structures before and after it. Those could stop at 0.05 eV/Å, so either may be a shelf and no true minimum.", "top_above_the_reactants_eV": {"rev-vdW-DF2": 0.79, "r²SCAN+rVV10": 0.87, "optB88-vdW": 0.85, "RPBE": 0.82, "range": "0.08 eV, 10% of their mean size (0.08 eV without RPBE)"}, "reaction_energy_eV": {"rev-vdW-DF2": -0.24, "r²SCAN+rVV10": -0.32, "optB88-vdW": -0.24, "RPBE": -0.34, "range": "0.10 eV, 35% of their mean size (0.08 eV without RPBE)", "signs": "agree"}, "rates": {"about": "By transition-state theory, at kT/h over the highest in free energy of the top and the two sides, with no tunnelling, diffusion or count of equivalent paths. Where two fragments meet, a constant is per site, and is to be multiplied by both coverages. The adsorbate's atoms vibrate harmonically on a rigid slab, with imaginary modes and those under 50 cm⁻¹ raised to that, which understates the entropy of what is loosely bound.", "°C": [200, 300, 400], "forward": {"rev-vdW-DF2_zero_point_change_to_the_top_eV": -0.05, "rev-vdW-DF2_prefactor_over_the_top_at_300_°C_per_s": "1.0e+13", "log10_rate_constant_per_s": {"rev-vdW-DF2": [5.0, 6.5, 7.5], "r²SCAN+rVV10": [4.3, 5.8, 7.0], "optB88-vdW": [4.4, 6.0, 7.1], "RPBE": [4.7, 6.2, 7.3], "range": [0.7, 0.7, 0.5], "range_without_RPBE": [0.7, 0.7, 0.5]}}, "backward": {"rev-vdW-DF2_zero_point_change_to_the_top_eV": -0.01, "rev-vdW-DF2_prefactor_over_the_top_at_300_°C_per_s": "3.3e+12", "log10_rate_constant_per_s": {"rev-vdW-DF2": [1.6, 3.5, 4.9], "r²SCAN+rVV10": [0.0, 2.2, 3.7], "optB88-vdW": [0.9, 3.0, 4.4], "RPBE": [0.3, 2.4, 3.9], "range": [1.6, 1.3, 1.2], "range_without_RPBE": [1.6, 1.3, 1.2]}}}, "in_rev-vdW-DF2": {"apart": {"Si(CH3)2(CHCH2)*": "C to 1 Al (×2); Si to 1 Al", "Si(CH3)2*": "Si to 2 Al", "CH2CH*": "C to 2 Al; C to 1 Al"}, "along_the_path": {"before": {"eV_against_the_top_on_the_structures_mesh": -0.06, "parting_C4–Si6_Å": 2.08, "bonded": "C to 1 Al; C to 2 Al; Si to 2 Al"}, "top": {"eV_against_the_top_on_the_structures_mesh": 0.0, "parting_C4–Si6_Å": 2.53, "bonded": "C to 1 Al; C to 2 Al; Si to 2 Al"}, "after": {"eV_against_the_top_on_the_structures_mesh": -1.02, "parting_C4–Si6_Å": 4.59, "bonded": "C to 1 Al; C to 2 Al; Si to 2 Al"}}, "at_the_top": {"bonds_to_the_slab_Å": {"C1–Al(s)": [2.02], "C4–Al(s)": [2.03, 2.14], "Si6–Al(s)": [2.58, 2.59]}, "own_bonds_Å": {"C1–C4": 1.54, "Si6–C7": 1.89, "Si6–C11": 1.89}, "bader_charge_e": -2.23, "bader_charges_e": {"C1": -0.62, "C4": -1.27, "Si6": 1.01, "C7": -0.71, "C11": -0.71}, "work_function_eV": {"clean": 4.06, "with_it": 3.81}, "largest_move_of_a_slab_atom_Å": 0.47, "wavenumbers_cm-1": "46i 59 113 123 142 144 171 182 190 239 266 313 439 497 573 625 654 707 717 722 774 824 929 951 1051 1123 1216 1225 1375 1388 1392 1396 1406 2904 2917 2922 2924 2950 2994 2998 3000 3013", "structure_Å": "C1 0.00 0.00 2.02; H2 -0.54 -0.74 2.64; H3 0.83 0.38 2.65; C4 -0.94 1.11 1.54; H5 -1.75 1.40 2.24; Si6 -0.13 3.40 2.26; C7 -1.68 3.85 3.25; H8 -2.55 4.05 2.62; H9 -1.93 3.06 3.98; H10 -1.46 4.78 3.82; C11 1.18 2.85 3.50; H12 2.08 2.45 3.02; H13 0.79 2.10 4.21; H14 1.49 3.74 4.08; Al(s) 0.79 -0.88 0.38; Al(s) -2.14 0.22 0.00; Al(s) -0.19 2.18 -0.01; Al(s) 0.59 5.02 0.38"}}, "run_times": ["a search for a fragment's poses with the learned potential PET-MAD (102 atoms): 637 s on 16 vCPUs (AMD EPYC).", "a search for a step's saddles with the learned potential PET-MAD (102 atoms): 809 s on 16 vCPUs (Intel Xeon).", "rev-vdW-DF2 search for a saddle and its ends in our DFT code, with the learned potential PET-MAD choosing the steps (102 atoms): 1,267 s on 16 vCPUs (AMD EPYC).", "rev-vdW-DF2 relaxation of a slab in our DFT code (88 atoms): 45 s on 16 vCPUs (AMD EPYC).", "rev-vdW-DF2 single point on a slab in our DFT code, with a search for lower electronic states, 3 runs (88 to 102 atoms): 29 to 379 s each on 16 vCPUs (AMD EPYC).", "r²SCAN+rVV10 single point on a slab in our DFT code, with a search for lower electronic states, 2 runs (88 to 102 atoms): 112 to 234 s each on 16 vCPUs (AMD EPYC).", "optB88-vdW single point on a slab in our DFT code, with a search for lower electronic states, 2 runs (88 to 102 atoms): 32 to 83 s each on 16 vCPUs (AMD EPYC).", "RPBE single point on a slab in our DFT code, with a search for lower electronic states, 2 runs (88 to 102 atoms): 34 to 60 s each on 16 vCPUs (AMD EPYC).", "searches for saddles and their ends with a learned potential, and not DFT (102 atoms): 21 s on one shared H100.", "rev-vdW-DF2 force constants of an adsorbate by finite differences in our DFT code, 3 runs (102 atoms): 788 to 1,108 s each on 16 vCPUs (AMD EPYC)."]}